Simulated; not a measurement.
{"formula": "CaIr2In9", "space_group": "P6/mmm", "property": "Mössbauer parameters", "of": {"nucleus": "193Ir"}, "method": {"name": "r²SCAN", "program": "our DFT code", "known_error": "In our tests its isomer shifts missed 7 measured ones by 0.12 mm/s on average, of a range of 2.5, but none was in an alloy."}, "notes": ["The parameters are for atoms at rest. They are calculated with harder PAW data than usual. Velocities are for the γ ray of 73 keV. The splitting has the sign of eQVzz, for the ground level's tabulated quadrupole moment Q of +751 mb (Stone, IAEA, INDC(NDS)-0833, 2021).", "The isomer shift is against Ir metal, from the density at the nucleus by a straight line that is fitted to the measured shifts of 7 sites. So few sites make the known error itself unsure, and five of them are complex ions, which we calculated in salts of our own choice. We have compared this nucleus's splitting with measurement in only one oxide, where they agreed.", "Spin–orbit coupling is left out, which can move the gradients at and beside Ir and In. In our tests it moved some heavy elements' by next to nothing, and Bi's in Bi₂Se₃ by over half.", "In our repeats, our DFT code's and VASP's largest splittings of this nucleus differed by over a quarter in 8 of 34 crystals."], "structure": {"cell": {"a": 8.939, "c": 4.177}, "sites": [["Ca", "1a", 0, 0, 0], ["Ir", "2c", "1/3", "2/3", 0], ["In", "3f", 0.5, 0, 0], ["In", "6m", 0.2031, 0.4062, 0.5]], "relaxed_in": "r²SCAN", "starting_structure": "a guess, made by putting other elements into another crystal's structure, and relaxing or resizing it with learned potentials"}, "values": {"sites": {"Ir": {"isomer_shift_mm_per_s": -0.51}}}, "ground_state": {"method": "r²SCAN", "program": "our DFT code", "energy_above_hull_meV_per_atom": 46, "magnetic_order": "none"}, "notes_on_the_results": {"notes": ["At Ir, a coarser mesh of k-points changes the quadrupole splitting by 0.10 mm/s.", "By Löwdin's projections, Ir's d orbitals hold 8.20 electrons, and dxy + dx²−y² − (dxz + dyz)/2 − dz² is −0.13, with z along the axis of Vzz. These counts move charge from anions to cations, so they compare only between sites with like neighbours, and to about 0.03 electron. A positive imbalance makes Vzz more positive, but uneven p orbitals, which aren't counted, often outweigh it."]}, "run_times": {"this_property": ["Our DFT code, r²SCAN single point with electric field gradients (12 atoms, 735 k-points, 800 eV cutoff): 27 s on 16 vCPUs (AMD EPYC).", "Our DFT code, r²SCAN single point with electric field gradients (12 atoms, 432 k-points, 800 eV cutoff): 1.7 min on 4 vCPUs (Intel Xeon).", "Our DFT code, r²SCAN single point (12 atoms, 432 k-points): 40 s on 4 vCPUs (Intel Xeon).", "Together these used 17 vCPU-minutes."]}}